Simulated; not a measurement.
{"formula": "Bi2NiTeO8", "space_group": "Cmmm", "property": "relaxed structure and formation energy", "method": {"name": "r²SCAN+U (U = 2.4 eV on Ni)", "program": "dft", "known_error": "On oxides and halides with a U in our tests, it missed measured formation enthalpies by 0.03 eV per atom and volumes by 1% on average. Its competing phases and elements may have used any of our builds. Put on one zero, their energies agreed within 0.13 meV per atom in nine of ten, but about one magnetic run in fifty ended in another state."}, "notes": ["A learned potential took the relaxation's first steps, and DFT finished it. No distortion of lower symmetry was looked for, except any that an order of spins or orbitals brings, so the crystal may be unstable against one.", "The values with spin–orbit coupling rest on a further run, with no atom moved and the spins started along c. All the others leave it out. In our tests on four compounds of Pb, formation energies lay 0.12 eV per atom below measured enthalpies on average without the coupling, and 0.03 below with it.", "The hull is built from a list of measured and predicted phases of these elements, in the same method. Most of those were relaxed by a learned potential and then loosely by DFT, which in a few left the potential's cell as it was.", "The energies of the metals with a U, and of O₂, F₂ and Cl₂, each have a shift that is fitted to measured formation enthalpies.", "The states at the Fermi level are averaged over about 0.1 eV.", "A label such as O1 counts that element's sites, in the structure's order.", "Our list of phases has no other structure of this formula, so none was compared.", "r²SCAN+U can choose the wrong magnetic order, or give one to a crystal that really has none."], "caution": "Some of these results are doubtful; see the notes after them.", "structure": {"cell": {"a": 6.802, "b": 6.958, "c": 6.695}, "sites": [["Bi", "4k", 0, 0, 0.2434], ["Ni", "2b", 0.5, 0, 0], ["Te", "2c", 0.5, 0, 0.5], ["O", "4g", 0.2067, 0, 0], ["O", "4h", 0.2146, 0, 0.5], ["O", "8n", 0, 0.3202, 0.2769]], "relaxed_in": "r²SCAN+U (U = 2.4 eV on Ni)", "before_relaxation": {"source": "a calculated one from the Alexandria database", "space_group": "Cmmm", "cell": {"a": 6.915, "b": 7.042, "c": 6.757}, "sites": [["Bi", "4k", 0, 0, 0.2435], ["Ni", "2b", 0.5, 0, 0], ["Te", "2c", 0.5, 0, 0.5], ["O", "4g", 0.2071, 0, 0], ["O", "4h", 0.2152, 0, 0.5], ["O", "8n", 0, 0.3211, 0.2748]]}}, "values": {"formation_energy_eV_per_atom": -1.121, "energy_above_hull_meV_per_atom": 118, "band_gap_eV": 0.0, "states_at_fermi_level_per_eV_per_atom": 0.2, "unenhanced_sommerfeld_coefficient_mJ_per_K2_per_mol_of_atoms": 0.48, "density_g_per_cm3": 7.67, "volume_Å3_per_atom": 13.2, "magnetic_order": "antiferromagnetic", "kind_of_order_is_decided_in_this_method": false, "net_moment_μB_per_formula_unit": 0.0, "formation_energy_with_spin_orbit_eV_per_atom": -1.031, "band_gap_with_spin_orbit_eV": 0.0, "states_at_fermi_level_with_spin_orbit_per_eV_per_atom": 0.2, "dimensions_of_bonding": 3, "is_polar": false, "nearest_neighbours_Å": {"Te–O": 1.94, "Ni–O": 1.99, "Bi–O": 2.15}, "neighbours": {"Bi": "6 O (2 at 2.15, 2 at 2.24 and 2 at 2.25 Å) [BiO₆ octahedron, angles 81 to 99°]", "Ni": "6 O (2 at 1.99 and 4 at 2.24 Å, the nearest two 180° apart) [NiO₆ octahedron, uneven bonds, angles 68 to 112°]", "Te": "6 O (2 at 1.94 and 4 at 1.95 Å) [TeO₆ octahedron, angles 80 to 100°]", "O1": "1 Ni at 1.99 Å and 2 Bi at 2.15 Å", "O2": "1 Te at 1.94 Å and 2 Bi at 2.25 Å", "O3": "1 Te at 1.95 Å, 1 Ni at 2.24 Å and 1 Bi at 2.24 Å"}, "shortest_distances_of_other_pairs_Å": {"Bi–Bi": 3.26, "Bi–Ni": 3.77}, "lowest_mixture_of_other_formulas": [{"formula": "Bi6Te2O15", "space_group": "Pnma", "share_of_atoms": 0.639, "formation_energy_eV_per_atom": -1.389}, {"formula": "Ni3TeO6", "space_group": "R3", "share_of_atoms": 0.278, "formation_energy_eV_per_atom": -1.263, "structure_is_from": "the Materials Project"}, {"formula": "O2", "share_of_atoms": 0.083}], "energy_above_that_mixture_meV_per_atom": 118}, "notes_on_the_results": {"notes": ["Through its 6 O, Bi shares edges with 2 Bi, and corners with 4 Ni and 4 Te. Through its 6 O, Ni shares edges with 2 Te, and corners with 8 Bi. Through its 6 O, Te shares edges with 2 Ni, and corners with 8 Bi.", "The formation energy is relative to rhombohedral Bi, Ni's fitted energy, trigonal Te and O₂'s fitted energy.", "The magnetic order is undecided, since the lowest states are too close to rank with confidence.", "Occupations of the d shells' natural orbitals, out of 1 for each spin, with U = 2.4 eV on Ni: Ni, majority 1.00 × 3, 0.99, 0.98 and minority 1.00, 0.99 × 2, 0.16, 0.10.", "The electrons with a U may settle in several states, and this is the lowest that a search found in this cell.", "The crystal comes out as a metal with its U, which suits insulators: a U favours moments, and an order of charges or orbitals that would open a gap can be missed."]}, "run_times": {"relaxation_and_ground_state": ["The learned potential PET-OMat, first guess at the structure, which DFT may not use (12 atoms): 10 s on 4 vCPUs (AMD EPYC).", "r²SCAN+U single point, 9 runs: from 9 s (12 atoms, 108 k-points, light settings) to 24 s (24 atoms, 54 k-points, spin-polarised, light settings) on 4 vCPUs (AMD EPYC), summing to 2.5 min.", "r²SCAN+U single point, 6 runs (spin-polarised): from 8 s (24 atoms, 72 k-points, light settings) to 43 s (24 atoms, 288 k-points) on 16 vCPUs (AMD EPYC), summing to 1.7 min.", "r²SCAN+U search for the lowest filling of the orbitals, 2 runs (spin-polarised, light settings): 16 s (24 atoms, 12 k-points) and 27 s (12 atoms, 3×3×3 k-mesh) on 4 vCPUs (AMD EPYC).", "r²SCAN+U relaxation (12 atoms, 256 k-points, spin-polarised, 6 steps): 19 s on 16 vCPUs (AMD EPYC).", "r²SCAN+U single point with band energies (24 atoms, 288 k-points, bands at 220 k-points, spin-polarised): 53 s on 16 vCPUs (AMD EPYC).", "r²SCAN+U single point with density of states (24 atoms, 72 k-points, 576-point k-mesh for the density of states, spin-polarised): 63 s on 16 vCPUs (AMD EPYC).", "r²SCAN+U+SOC single point with density of states (24 atoms, 72 k-points, 576-point k-mesh for the density of states): 2.6 min on 16 vCPUs (AMD EPYC).", "Together these used 2.0 vCPU-hours."]}}